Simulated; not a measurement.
{"formula": "Ni2Pt2GeSi", "space_group": "P4mm", "property": "electric field gradients and quadrupole couplings", "method": {"name": "r²SCAN", "program": "our DFT code", "known_error": "These runs use's own PAW data, which differ from the ground state's."}, "notes": ["The gradients are for atoms at rest. Vzz is the tensor's principal value of largest size. A coupling is the size of eQVzz/h, for the isotope's tabulated quadrupole moment Q (Stone, IAEA, INDC(NDS)-0833, 2021). A site's number counts its element's sites in the structure's order.", "Spin–orbit coupling is left out, which can move the gradients at and beside Pt. In our tests it moved some heavy elements' by next to nothing, and Bi's in Bi₂Se₃ by over half."], "caution": "Some of these results are doubtful; see the notes after them.", "structure": {"cell": {"a": 3.592, "c": 6.096}, "sites": [["Ni", "2c", 0.5, 0, 0], ["Pt", "1a", 0, 0, 0.3446], ["Pt", "1b", 0.5, 0.5, 0.6205], ["Ge", "1a", 0, 0, 0.7462], ["Si", "1b", 0.5, 0.5, 0.2356]], "relaxed_in": "r²SCAN", "starting_structure": "a calculated one from the Open Quantum Materials Database"}, "values": {"sites": {"Ni": {"Vzz_1e21_V_per_m2": 1.49, "asymmetry": 0.33, "isotope": "61Ni", "quadrupole_coupling_size_MHz": 5.83, "highest_NQR_line_MHz": 2.97}, "Pt1": {"Vzz_1e21_V_per_m2": -9.85, "asymmetry": 0.0, "Vzz_axis": "along c (towards a neighbouring Ge)"}, "Pt2": {"Vzz_1e21_V_per_m2": -10.2, "asymmetry": 0.0, "Vzz_axis": "along c (towards a neighbouring Si)"}, "Ge": {"Vzz_1e21_V_per_m2": -4.59, "asymmetry": 0.0, "isotope": "73Ge", "quadrupole_coupling_size_MHz": 21.7, "highest_NQR_line_MHz": 3.62}, "Si": {"Vzz_1e21_V_per_m2": -2.37, "asymmetry": 0.0}}}, "ground_state": {"method": "r²SCAN", "program": "our DFT code", "energy_above_hull_meV_per_atom": 5, "magnetic_order": "none"}, "notes_on_the_results": {"notes": ["By Löwdin's projections in our DFT code, Pt1's d orbitals hold 9.03 electrons, and dxy + dx²−y² − (dxz + dyz)/2 − dz² is +0.05, with z along the axis of Vzz; Pt2's d orbitals hold 9.04 electrons, and dxy + dx²−y² − (dxz + dyz)/2 − dz² is +0.07, with z along the axis of Vzz. These counts move charge from anions to cations, so they compare only between sites with like neighbours, and to about 0.03 electron. A positive imbalance makes Vzz more positive, but uneven p orbitals, which aren't counted, often outweigh it.", "The gradient at Pt1 and Pt2 is what is left of large parts that cancel.", "The gradient at Ni is less sure than the known error says. In our repeats of gradients over 0.3 × 10²¹ V/m² that passed our other checks, our DFT code's and VASP's sizes differed by over a quarter at 17 of 48 sites of Ni, against 4% of the sites of most other elements.", "At Ni, Ge and Si, a coarser mesh of k-points may change the gradient by up to a quarter, or by 0.04 × 10²¹ V/m² where it is small.", "We haven't compared a gradient at Pt1 and Pt2 with measurement, so the known error doesn't cover it."]}, "run_times": {"this_property": ["Our DFT code, r²SCAN single point with electric field gradients (6 atoms, 5,054 k-points): 2.2 min on 4 vCPUs (Intel Xeon).", "Our DFT code, r²SCAN single point with electric field gradients on a coarser k-mesh as a check (6 atoms, 2,268 k-points): 22 s on 4 vCPUs (Intel Xeon).", "Our DFT code, r²SCAN single point (6 atoms, 1,152 k-points): 35 s on 4 vCPUs (AMD EPYC).", "Together these used 13 vCPU-minutes."]}}